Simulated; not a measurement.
{"step": "CO2* → CO* + O*", "face": "RuAl(100)", "about": "Part of a network of reactions for the thermal atomic layer deposition of RuAl on itself. The slab was cut from the crystal at rev-vdW-DF2's lattice (a = 2.993 Å), and is 8.8 Å thick, with its lowest 57% of atoms held and Al outermost. In rev-vdW-DF2 it had the lowest surface energy of 8 endings of 5 low-index faces that aren't polar, each in its smallest cell, at chemical potentials midway between those of the film's equilibria with its two neighbouring solids. In rev-vdW-DF2's tests of this slab with Cl, CO and an adatom, a finer k-mesh than the energies' moved an energy of adsorption by up to 0.02 eV (0.9%), a wider cell (where the site was the same) by 0.02 eV (0.9%), and more held layers by 0.02 eV (1.2%), where the percentages are of those energies' mean size.", "method": "Plane-wave PAW DFT in our DFT code. rev-vdW-DF2 made the structures and vibrations, from starts that learned potentials proposed, and r²SCAN+rVV10, optB88-vdW and RPBE are single points on those structures. optB88-vdW is close kin to rev-vdW-DF2, so their agreement shows little, and RPBE has no dispersion, so it binds large fragments too weakly. A star marks what is adsorbed. Each fragment is alone in its cell on a clean face, where a film that grows is crowded and rough. Energies are electronic, with no zero-point energy unless they say so. The slab is Al48Ru36, with its lowest 48 atoms held, in a cell of 1.07 nm² by 25 Å, with a dipole correction. Its k-mesh is 2×2 shifted for structures and 3×3 for energies, which are extrapolated from a Gaussian smearing of 0.2 eV. Each energy had a search for lower electronic states. rev-vdW-DF2's also tested for a magnet, and the other methods have spin only where it found one. Wavenumbers are with the slab held still, so by the reduced mass the stretch of a bond to one of its atoms is too low, by up to about half where that atom is much the lighter. Reactants and products are each at their lowest found, and apart, from runs that aren't among those timed here. Free molecules and solids were relaxed in rev-vdW-DF2 too, in cells and meshes of their own, and each method has one cutoff for them and the slab. Atoms count as bonded within 1.22 times the sum of their covalent radii plus 0.1 Å, and hollows of different stacking aren't told apart.", "search": "The learned potential PET-MAD began 18 scans and 40 guesses with the bonds half made, and refined the lowest, which it also tried at 24 other places. Another learned potential climbed from 32 copies of the lowest tops. DFT tried 3 of the lowest paths, and a lower one may exist. Moves between sites and conformers are taken to be faster than the step. One calculator jumped between all these structures, which is the likely cause of any warning on its trajectory's energy.", "known_errors": ["Against 15 barriers of small molecules on Ru, Rh, Ir and NiAl, derived from measurements (three are those of functionals that match molecular beams, one of them RPBE), the mean absolute error was 0.41 eV (46% of the mean size) in rev-vdW-DF2, 0.50 (55%) in r²SCAN+rVV10, 0.35 (39%) in optB88-vdW and 0.16 (18%) in RPBE. On average rev-vdW-DF2 put the 7 from the gas 0.56 eV (77%) too low, the 5 splittings on the surface 0.29 eV (31%) too low and the 3 recombinations 0.28 eV (22%) too high. In rev-vdW-DF2, 29 differences between them of over 0.2 eV (0.87 on average) were 58% off, and 86% had the right sign. So rev-vdW-DF2 missed our pass mark (0.2 eV and 25%, with differences under 50% off and 85% right in sign). RPBE met it. Trends between faces are barely tested. No measured case had a halogen, a precursor or a large ligand, or was on Mo or a silicide.", "A random 162 steps were searched again on PET-MAD alone, about three times as hard and from another seed. In rev-vdW-DF2 its top was over 0.1 eV lower (about 14% of a typical barrier) in 24, and that much higher in 11. Only 10 of the lower ones were converged saddles that lead to the products, and those were at most 0.5 eV lower.", "As a test of the program alone, VASP made r²SCAN+rVV10 single points on the same structures for 1099 steps of smaller fragments without spin. Its barriers differed from our DFT code's by a mean 0.004 eV (0.6% of their mean size), and by at most 0.03."], "outcome": "The top is a saddle that was converged on DFT's forces, with a negative curvature along its mode. DFT relaxations from its two sides gave the structures before and after it. Those could stop at 0.05 eV/Å, so either may be a shelf and no true minimum.", "top_above_the_reactants_eV": {"rev-vdW-DF2": 0.96, "r²SCAN+rVV10": 1.18, "optB88-vdW": 0.84, "RPBE": 0.79, "range": "0.39 eV, 41% of their mean size (0.34 eV without RPBE)"}, "top_above_the_free_molecule_eV": {"rev-vdW-DF2": -0.71, "r²SCAN+rVV10": -0.6, "optB88-vdW": -0.84, "RPBE": -0.11, "range": "0.73 eV, 129% of their mean size (0.24 eV without RPBE)", "signs": "agree"}, "reaction_energy_eV": {"rev-vdW-DF2": 0.47, "r²SCAN+rVV10": 0.71, "optB88-vdW": 0.27, "RPBE": 0.18, "range": "0.53 eV, 130% of their mean size (0.44 eV without RPBE)", "signs": "agree"}, "rates": {"about": "By transition-state theory, at kT/h over the highest in free energy of the top and the two sides, with no tunnelling, diffusion or count of equivalent paths. Where two fragments meet, a constant is per site, and is to be multiplied by both coverages. The adsorbate's atoms vibrate harmonically on a rigid slab, with imaginary modes and those under 50 cm⁻¹ raised to that, which understates the entropy of what is loosely bound.", "°C": [200, 300, 400], "forward": {"rev-vdW-DF2_zero_point_change_to_the_top_eV": -0.06, "rev-vdW-DF2_prefactor_over_the_top_at_300_°C_per_s": "1.7e+13", "log10_rate_constant_per_s": {"rev-vdW-DF2": [3.5, 5.3, 6.5], "r²SCAN+rVV10": [1.2, 3.4, 4.9], "optB88-vdW": [4.8, 6.3, 7.4], "RPBE": [5.3, 6.8, 7.8], "range": [4.1, 3.4, 2.9], "range_without_RPBE": [3.6, 2.9, 2.5]}}, "backward": {"rev-vdW-DF2_zero_point_change_to_the_top_eV": 0.0, "rev-vdW-DF2_prefactor_over_the_top_at_300_°C_per_s": "2.7e+11", "log10_rate_constant_per_s": {"rev-vdW-DF2": [6.2, 7.1, 7.7], "r²SCAN+rVV10": [6.5, 7.3, 7.9], "optB88-vdW": [5.3, 6.4, 7.1], "RPBE": [4.9, 6.0, 6.8], "range": [1.6, 1.3, 1.1], "range_without_RPBE": [1.2, 0.9, 0.8]}}, "from_the_gas": {"about": "Of an ideal gas that is trapped at every collision, and then either leaves or takes this step, on 15 sites a nm².", "collisions_per_site_and_s_at_10_Pa": [12000.0, 11000.0, 10000.0], "log10_chance_per_collision": {"rev-vdW-DF2": [0.0, 0.0, 0.0], "r²SCAN+rVV10": [0.0, 0.0, 0.0], "optB88-vdW": [0.0, 0.0, 0.0], "RPBE": [-2.1, -2.3, -2.4], "range": [2.1, 2.3, 2.4], "range_without_RPBE": [0.0, 0.0, 0.0]}}}, "in_rev-vdW-DF2": {"apart": {"CO2*": "O to 1 Al (×2); C to 4 Al and 1 Ru", "CO*": "C to 1 Al", "O*": "O to 2 Al"}, "along_the_path": {"before": {"eV_against_the_top_on_the_structures_mesh": -0.71, "parting_O1–C2_Å": 1.31, "bonded": "O to 1 Al (×2); C to 1 Al"}, "top": {"eV_against_the_top_on_the_structures_mesh": 0.0, "parting_O1–C2_Å": 1.54, "bonded": "O to 2 Al; C to 1 Al"}, "after": {"eV_against_the_top_on_the_structures_mesh": -0.44, "parting_O1–C2_Å": 3.42, "bonded": "O to 2 Al; C to 1 Al"}}, "at_the_top": {"bonds_to_the_slab_Å": {"O1–Al(s)": [1.89, 2.04], "C2–Al(s)": [2.12]}, "own_bonds_Å": {"O1–C2": 1.54, "C2–O3": 1.2}, "bader_charge_e": -1.76, "bader_charges_e": {"O1": -1.34, "C2": 0.73, "O3": -1.15}, "work_function_eV": {"clean": 3.36, "with_it": 4.19}, "largest_move_of_a_slab_atom_Å": 0.22, "wavenumbers_cm-1": "49i 151 165 261 323 363 449 714 1699", "structure_Å": "O1 0.00 0.00 1.39; C2 1.06 -1.03 1.81; O3 1.69 -0.74 2.79; Al(s) -1.13 -0.72 0.05; Al(s) 0.44 1.54 0.13; Al(s) 1.30 -2.36 0.18"}}, "notes": ["No barrier was sought between the gas and its adsorbed state."], "run_times": ["a search for a fragment's poses with the learned potential PET-MAD (87 atoms): 324 s on 16 vCPUs (AMD EPYC).", "a search for a step's saddles with the learned potential PET-MAD (87 atoms): 698 s on 16 vCPUs (AMD EPYC).", "rev-vdW-DF2 search for a saddle and its ends in our DFT code, with the learned potential PET-MAD choosing the steps (87 atoms): 1,077 s on 16 vCPUs (AMD EPYC).", "rev-vdW-DF2 relaxation of a slab in our DFT code (84 atoms): 28 s on 16 vCPUs (AMD EPYC).", "rev-vdW-DF2 single point on a slab in our DFT code, with a search for lower electronic states, 3 runs (84 to 87 atoms): 19 to 297 s each on 16 vCPUs (AMD EPYC).", "r²SCAN+rVV10 single point on a slab in our DFT code, with a search for lower electronic states, 2 runs (84 to 87 atoms): 89 to 156 s each on 16 vCPUs (AMD EPYC).", "optB88-vdW single point on a slab in our DFT code, with a search for lower electronic states, 2 runs (84 to 87 atoms): 42 to 82 s each on 16 vCPUs (AMD EPYC).", "RPBE single point on a slab in our DFT code, with a search for lower electronic states, 2 runs (84 to 87 atoms): 21 to 47 s each on 16 vCPUs (AMD EPYC).", "searches for saddles and their ends with a learned potential, and not DFT (87 atoms): 38 s on one shared H100.", "rev-vdW-DF2 force constants of an adsorbate by finite differences in our DFT code (87 atoms): 311 s on 16 vCPUs (AMD EPYC)."]}